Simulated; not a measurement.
{"formula": "Ni2GeSi", "space_group": "P2_1/m", "property": "pair of antisites", "of": {"defect": "Ge and Si on each other's sites", "charge": 0}, "method": {"name": "r²SCAN supercell, relaxed in a fixed cell", "program": "dft", "known_error": "It wasn't checked against measurement; in seven tests a larger cell changed it by up to 0.34 eV, and may change it by more where the two atoms aren't neighbours or leave their sites."}, "notes": ["Two nearby atoms of unlike elements, from among Ge, Ni and Si, were exchanged in a supercell of 64 atoms that repeats every 10.3 Å, and all atoms were relaxed in the fixed cell.", "An element's sites are numbered in the order in which the structure lists them."], "structure": {"cell": {"a": 5.214, "b": 3.381, "c": 5.72, "beta": 90.08}, "sites": [["Ni", "2e", 0.001, 0.25, 0.2977], ["Ni", "2e", 0.5109, 0.25, 0.1806], ["Ge", "2e", 0.6874, 0.25, 0.588], ["Si", "2e", 0.1834, 0.25, 0.9211]], "relaxed_in": "r²SCAN", "starting_structure": "an ordered model of a disordered alloy, made by putting other elements into a structure from the Materials Project or the Crystallography Open Database and relaxing it with the learned potential PET-OMat"}, "values": {"energy_to_exchange_two_nearby_atoms_eV": 0.09}, "ground_state": {"method": "r²SCAN", "program": "dft", "energy_above_hull_meV_per_atom": 33, "magnetic_order": "none"}, "notes_on_the_results": {"notes": ["The cheapest pair is Ge–Si (3.43 Å), whose exchange takes 0.09 eV.", "The mean distance to the atoms that were nearest to each site goes from 2.41 to 2.36 Å with Si on Ge's site (6 Ni, which end at 2.27 to 2.44 Å) and from 2.34 to 2.39 Å with Ge on Si's site (6 Ni).", "A learned potential (PET-OMat) gave DFT its first guesses, and found no other low minimum by pushing the atoms around this pair, leaving aside any in which it goes back. Also relaxed: Ge–Si (3.34 Å), at the same energy; Ge–Si (3.25 Å), 0.01 eV higher; Ge–Si (3.21 Å), 0.01 eV higher. Further pairs were relaxed only with that potential, which puts Ge–Ni1 (2.33 Å), Ni2–Si (2.26 Å), Ni2–Si (2.40 Å) and 5 more higher, though it can misrank them."]}, "run_times": {"this_property": ["The learned potential PET-OMat, relaxations of a supercell with an antisite pair (64 atoms, 12 defect positions): 30 s on 16 vCPUs (AMD EPYC).", "r²SCAN relaxation in a fixed cell, 5 runs (64 atoms, 3×3×3 k-mesh): from 58 s (4 steps) to 1.7 min (3 steps) on 16 vCPUs (AMD EPYC), summing to 6.7 min.", "r²SCAN single point, 13 runs: from 19 s (8 atoms, 1,440 k-points) to 8.9 min (64 atoms, 180 k-points) on 16 vCPUs, summing to 45 min.", "r²SCAN single point (8 atoms, 216 k-points): 11 s on 4 vCPUs (AMD EPYC).", "Together these used 14 vCPU-hours.", "Its runs, timed or not, include those on the perfect crystal."]}}